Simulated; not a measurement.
{"property": "binding energies and charge levels of a defect pair", "host": "β-Ga₂O₃", "formula": "Ga2O3", "space_group": "C2/m", "defect": "N on a site of O next to an interstitial Li", "symbol": "N_O–Li_i", "method": "The defects' values and the gaps are calculated by DFT, and not measured. The main ones are the hybrid HSE06's, with PBE0's and r²SCAN's beside them where those were obtained. The program is the DFT code, a plane-wave PAW code, at 420 eV, with one mean-value k-point in each supercell. In every functional the cell is held at r²SCAN's lattice, and the host's sites and the distances between them are r²SCAN's. At each charge r²SCAN relaxed many starts in the small cell (sites, bonds made or broken, spins and random moves), and the best of those in the main cell. HSE06 then relaxed the best few at the charges that might be stable, with further starts where a carrier might settle on one atom. PBE0, whose gap is wider, relaxed HSE06's lowest states again. Charged cells have Kumagai and Oba's correction (Phys. Rev. B 89, 195205), by our own code, with the static permittivity. Band edges are the perfect crystal's in the same functional, a hybrid's from a coarse mesh plus r²SCAN's change to a fine one, and they aren't shifted to the measured gap. As a check of the size, r²SCAN's lowest structures were relaxed again in the large cell. There is no spin–orbit coupling, dispersion term or vibrational energy. Each run's spin is collinear and fixed. Open shells with no net spin were tried only on dangling bonds in a covalent crystal, or where some moments had turned over by themselves. Holes on separate anions were mostly tried only with parallel spins, so their net spin is undecided.", "known_error": "Against 60 measured levels of pairs, most of them in Si and none a deep one in an oxide, this method's HSE06 missed by 0.09 eV on average and by at most 0.42, so close levels or spins may be in the wrong order, and 14 of the 60 came out metastable or at or beyond a band's edge. Against 18 measured binding energies HSE06 missed by 0.21 eV on average and by at most 0.74, nearly always binding too strongly. Other functionals' values weren't checked against measurements. Levels in wide-gap oxides and nitrides are probably less sure, since they move with the share of exact exchange. The large cell moved about 95% of r²SCAN's levels and bindings by 0.09 eV or less, though it tends to move a layered host's further. Searching 61 defects again, with three times the random moves, found a lower state in HSE06 for 5 of them, by 0.2 to 0.5 eV, and at 7 of 183 stable charges.", "definitions": "The two parts are nearest neighbours of their kinds of site, and an interstitial lies beside its partner or on an atom beside it. A binding energy is the separate parts' energy less the pair's, so it's positive where they attract. At a fixed charge the parts share it in the cheapest way that their counted states allow, which may leave a hole (h⁺) or an electron (e⁻) to the crystal. At a given Fermi level each has its own stable charge, and electrons come and go at that level. A neutral defect is the lowest of its neutral state and its charged ones with their carriers given to the crystal, at the band's edge or self-trapped. Each charge has the lowest sites, shape and spin that were found for it, so a level may join states on unlike sites. Levels are thermodynamic. Stable charges, structures and unlabelled values are HSE06's. A level at or just beyond an edge is of a localised state, and may lie inside the real gap, above all where HSE06's is too narrow. Another functional's values are for the same charges, from its own valence band, and may lie outside its own gap. They're left out where no such state was obtained in it, or its lowest isn't counted. A state isn't counted if a carrier has over 30% of its weight spread on the far half of the atoms, so shallow, hydrogen-like levels are missing, and such a donor or acceptor shows as charged across the gap. Nor is one in which the host breaks down at an extreme charge, by joining its anions with more holes than the parts bring or by further atoms leaving their sites, though most that have a milder charge's shape do count, as do most pairs with v_O at +2. Such states weren't searched in full. A state's energy is its cell's less the perfect cell's, with its electrons exchanged at the valence band's top and no reservoir for its atoms. Its nearest atoms are in Å from its middle. An atom's moment is the spin in its share of the cell, which can be a neighbour's dangling bond's. A small v is a vacancy.", "notes_with_values_in_HSE06_unless_they_name_another_method": ["Some of these results are doubtful; see the notes after them."], "band_gap_eV": {"HSE06": 4.18, "PBE0": 4.9, "r2SCAN": 3.03}, "binding_energies": {"at_fixed_charge": [{"reaction": "N_O(+1) + Li_i(+1) → N_O–Li_i(+2)", "binding_eV": {"HSE06": -0.18, "PBE0": -0.18, "r2SCAN": -0.18, "r2SCAN_in_the_large_cell": -0.13}}, {"reaction": "N_O(0) + Li_i(+1) → N_O–Li_i(+1)", "binding_eV": {"HSE06": 0.02, "PBE0": 0.02, "r2SCAN": 0.02, "r2SCAN_in_the_large_cell": 0.03}}, {"reaction": "N_O(-1) + Li_i(+1) → N_O–Li_i(0)", "binding_eV": {"HSE06": 0.56, "PBE0": 0.56, "r2SCAN": 0.56, "r2SCAN_in_the_large_cell": 0.56}}], "by_fermi_level_in_HSE06": [{"fermi_level": "the host's own trapped hole's", "reaction": "N_O(+4) + Li_i(+1) + 3 e⁻ → N_O–Li_i(+2)", "doubt": "Undecided, since in HSE06 it would move by +1.8 eV with the rearranged states that aren't counted.", "binding_eV": {"HSE06": -2.63}}, {"fermi_level": "mid-gap", "reaction": "N_O(0) + Li_i(+1) + e⁻ → N_O–Li_i(0)", "binding_eV": {"HSE06": 0.18}}, {"fermi_level": "the conduction band's bottom", "reaction": "N_O(-1) + Li_i(+1) → N_O–Li_i(0)", "binding_eV": {"HSE06": 0.56}}], "between_neutral_defects_in_HSE06": {"binding_eV": {"HSE06": 2.27}, "with_their_carriers_in_the_crystal": ["Li_i(+1)"]}}, "stable_charges_in_HSE06": [2, 1, 0], "charge_transition_levels": [{"transition": "(+2/+1)", "above_valence_band_eV": {"HSE06": 1.41, "PBE0": 1.79, "r2SCAN": 0.35, "r2SCAN_in_the_large_cell": 0.4}, "below_conduction_band_in_HSE06_eV": 2.78}, {"transition": "(+1/0)", "above_valence_band_eV": {"HSE06": 1.94, "PBE0": 2.33, "r2SCAN": 1.18, "r2SCAN_in_the_large_cell": 1.2}, "below_conduction_band_in_HSE06_eV": 2.25}], "parts_alone": {"N_O": {"stable_charges_in_HSE06": [4, 2, 1, 0, -1], "charge_transition_levels": [{"transition": "(+4/+2)", "above_valence_band_eV": {"HSE06": 0.97, "PBE0": 1.35, "r2SCAN": 0.0, "r2SCAN_in_the_large_cell": 0.0}, "below_conduction_band_in_HSE06_eV": 3.21}, {"transition": "(+2/+1)", "above_valence_band_eV": {"HSE06": 1.22, "PBE0": 1.61, "r2SCAN": 0.31, "r2SCAN_in_the_large_cell": 0.31}, "below_conduction_band_in_HSE06_eV": 2.96}, {"transition": "(+1/0)", "above_valence_band_eV": {"HSE06": 1.61, "PBE0": 1.99, "r2SCAN": 0.55, "r2SCAN_in_the_large_cell": 0.57}, "below_conduction_band_in_HSE06_eV": 2.58}, {"transition": "(0/-1)", "above_valence_band_eV": {"HSE06": 2.48, "PBE0": 2.87, "r2SCAN": 1.72, "r2SCAN_in_the_large_cell": 1.73}, "below_conduction_band_in_HSE06_eV": 1.71}], "levels_of_metastable_charges_between": [{"transition": "(+4/+3)", "above_valence_band_eV": {"HSE06": 1.07, "PBE0": 1.46, "r2SCAN": 0.09, "r2SCAN_in_the_large_cell": 0.08}, "below_conduction_band_in_HSE06_eV": 3.11}, {"transition": "(+3/+2)", "above_valence_band_eV": {"HSE06": 0.87, "PBE0": 1.25, "r2SCAN": -0.08, "r2SCAN_in_the_large_cell": -0.08}, "below_conduction_band_in_HSE06_eV": 3.31}]}, "Li_i": {"stable_charges_in_HSE06": [1], "charge_transition_levels": []}}, "states": [{"method": "HSE06", "charge": 2, "stable_for_fermi_levels_eV": [0.0, 1.41], "net_spin_μB": 0, "structure": "One Li lies between the sites, with 4 O at 1.74 to 2.28 Å and 2 Ga at 2.32 to 2.40 Å. One N lies 0.64 Å from a 3-fold site of O, with 1 O at 1.51 Å and 3 Ga at 1.95 to 2.04 Å. Those two atoms are 3.26 Å apart.", "energy_eV": {"HSE06": -24.724}, "of_which_Kumagai_Oba_correction_eV": 0.676, "nearest_atoms": ["Li -1.20 0.00 -1.11", "N 1.20 0.00 1.11", "O 0.87 0.00 2.58", "O -2.80 0.00 -0.42", "O -0.10 1.43 -1.48", "O -0.10 -1.44 -1.48", "Ga 0.34 1.57 0.32", "Ga 0.34 -1.56 0.32", "Ga 3.22 0.00 0.86", "O -1.75 -0.01 -3.31", "Ga 0.30 -0.01 -2.88", "Ga -3.31 -0.01 -2.24", "O 3.07 -1.57 2.22", "O 3.07 1.58 2.24"], "next_state_found": {"method": "HSE06", "higher_by_eV": {"HSE06": 0.04}, "net_spin_μB": 0, "structure": "One Li lies between the sites, with 4 O at 1.75 to 2.29 Å and 4 Ga at 2.33 to 2.60 Å. One N lies 0.59 Å from a 3-fold site of O, with 1 O at 1.51 Å and 3 Ga at 1.96 to 2.03 Å. Those two atoms are 4.60 Å apart."}}, {"method": "HSE06", "charge": 1, "stable_for_fermi_levels_eV": [1.41, 1.94], "net_spin_μB": 1, "structure": "One Li lies between the sites, with 4 O at 1.74 to 2.22 Å and 2 Ga at 2.30 to 2.36 Å. One N lies on a 3-fold site of O, with 3 Ga at 1.89 to 1.95 Å. Those two atoms are 4.63 Å apart. Its largest moments, in μB, are 0.88 on N.", "energy_eV": {"HSE06": -23.316}, "of_which_Kumagai_Oba_correction_eV": 0.188, "nearest_atoms": ["Li 1.62 -1.53 -0.62", "N -1.62 1.53 0.62", "O 3.19 -1.50 -1.38", "O 0.55 -2.97 -0.26", "O 0.59 -0.06 -0.26", "Ga -2.70 0.01 0.31", "Ga -2.64 3.09 0.32", "Ga 0.31 1.54 0.91", "O 2.19 -1.51 1.52", "Ga 0.08 -1.50 1.09", "Ga 3.74 -1.50 0.43", "Ga 0.06 -3.05 -2.06", "Ga 0.07 0.04 -2.05", "O -2.20 1.55 3.25"], "next_state_found": {"method": "HSE06", "higher_by_eV": {"HSE06": 0.04}, "net_spin_μB": 1, "structure": "One Li lies between the sites, with 4 O at 1.74 to 2.27 Å and 4 Ga at 2.31 to 2.59 Å. One N lies on a 3-fold site of O, with 3 Ga at 1.85 to 1.94 Å. Those two atoms are 3.63 Å apart. Its largest moments, in μB, are 0.87 on N."}}, {"method": "HSE06", "charge": 0, "stable_for_fermi_levels_eV": [1.94, 4.18], "net_spin_μB": 0, "structure": "One Li lies between the sites, with 4 O at 1.76 to 2.13 Å and 2 Ga at 2.30 to 2.34 Å. One N lies on a 4-fold site of O, with 4 Ga at 1.86 to 1.97 Å. Those two atoms are 3.60 Å apart.", "energy_eV": {"HSE06": -21.38}, "of_which_Kumagai_Oba_correction_eV": 0, "nearest_atoms": ["Li 0.75 0.79 -1.43", "N -0.75 -0.79 1.43", "O 2.30 0.75 -2.27", "O -0.28 -0.70 -1.19", "O -0.35 2.21 -1.14", "Ga -2.08 -0.79 2.73", "Ga -0.82 0.70 0.25", "Ga 1.06 -0.79 2.14", "Ga -0.62 -2.23 0.09", "O 1.35 0.83 0.61", "Ga 2.87 0.76 -0.46", "Ga -0.82 2.29 -2.93", "Ga -0.81 -0.80 -2.95", "O 1.32 -2.34 0.72"], "next_state_found": {"method": "HSE06", "higher_by_eV": {"HSE06": 0.04}, "net_spin_μB": 0, "structure": "One N lies on a 4-fold site of O, with 4 Ga at 1.88 to 2.01 Å and 1 Li at 2.25 Å. One Li lies between the sites, with 3 O at 1.76 to 1.86 Å, 1 N at 2.25 Å and 2 Ga at 2.26 to 2.33 Å. Those two atoms are 2.25 Å apart."}}], "search": {"charges_tried": [-2, -1, 0, 1, 2, 3, 4, 5, 6], "r2SCAN_relaxations_in_the_small_cell": 582, "r2SCAN_relaxations_in_the_main_cell": 58, "HSE06_relaxations": 28}, "host_crystal": {"lattice": "relaxed in r²SCAN", "primitive_cell_Å": ["0.0000 3.0389 0.0000", "-1.3883 0.0000 5.6397", "6.1273 -1.5195 0.0024"], "atoms_Å": ["Ga 0.7000 0.0000 1.6630", "Ga 4.0390 1.5195 3.9792", "Ga 3.9246 0.0000 1.0480", "Ga 0.8144 1.5195 4.5941", "O 1.1667 0.0000 3.4363", "O 3.5723 1.5195 2.2059", "O 2.0360 0.0000 0.3591", "O 2.7030 1.5195 5.2830", "O 5.0319 0.0000 4.2674", "O -0.2929 1.5195 1.3748"], "static_permittivity_in_r2SCAN_xx_yy_zz": [10.2, 10.4, 12.2], "supercells": {"small": {"atoms": 80, "nearest_image_Å": 9.5}, "main": {"atoms": 170, "nearest_image_Å": 12.6, "matrix": [[-2, -2, -1], [-4, 1, 0], [1, -1, -2]], "k_point": [0.23, -0.188, -0.083]}, "large": {"atoms": 340, "nearest_image_Å": 16.3}}}, "notes_on_the_results": {"notes_with_values_in_HSE06_unless_they_name_another_method": ["N_O–Li_i(+3) has a state in which atoms of the host have joined or left their sites, which isn't counted, whether the host or a guest holds the further holes. It would lie under the less positive charges for a Fermi level below 0.74 eV.", "N_O–Li_i(+4) has a state in which atoms of the host have joined or left their sites, which isn't counted, whether the host or a guest holds the further holes. It would lie under the less positive charges for a Fermi level below 0.90 eV.", "N_O–Li_i(+5) has a state in which atoms of the host have joined or left their sites, which isn't counted, whether the host or a guest holds the further holes. It would lie under the less positive charges for a Fermi level below 0.80 eV.", "N_O–Li_i(+6) has a state in which atoms of the host have joined or left their sites, which isn't counted, whether the host or a guest holds the further holes. It would lie under the less positive charges for a Fermi level below 0.91 eV.", "N_O(+5) has a state in which atoms of the host have joined or left their sites, which isn't counted, whether the host or a guest holds the further holes. It would lie under the less positive charges for a Fermi level below 1.03 eV.", "In HSE06 the host traps a hole by itself, 0.24 eV from the band's edge, so a further one that a defect holds no more than 0.05 eV deeper isn't counted."]}, "run_times": ["search of many r²SCAN relaxations, four at a time, in the small cell, 12 runs (80 to 81 atoms): 921 to 4,128 s each on 16 vCPUs (AMD EPYC, Intel Xeon).", "r²SCAN relaxation, in the main cell, 59 runs: 52 to 397 s each on 8 vCPUs (AMD EPYC, Intel Xeon).", "HSE06 band edges, in the primitive cell (10 atoms): 16 s on 32 vCPUs (AMD EPYC).", "r²SCAN band edges, in the primitive cell, 2 runs (10 atoms): 4 to 44 s each on 32 vCPUs (AMD EPYC).", "HSE06 relaxation, in the main cell, 29 runs: 7 to 21 s each on one H100.", "r²SCAN relaxation, in the large cell: 58 s on 32 vCPUs (AMD EPYC).", "r²SCAN relaxation, in the large cell, 4 runs: 6 to 11 s each on one H100.", "PBE0 relaxation, in the main cell, 5 runs: 6 to 9 s each on one H100.", "PBE0 band edges, in the primitive cell (10 atoms): 13 s on 32 vCPUs (AMD EPYC)."]}